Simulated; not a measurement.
{"formula": "Cd2SeS", "space_group": "P3m1", "property": "point defect", "of": {"defect": "F on Se's site"}, "method": {"name": "HSE06 supercell at one k-point, with the atoms held where r²SCAN+rVV10 left them after a search in PBEsol, and corrected for its size", "program": "VASP 6.6.1, with our DFT code for the band gap and the permittivities, and pydefect 0.10.1 for the correction", "known_error": "Twenty donors' levels were 0.13 eV from measured ones on average, but the eight deeper than 0.1 eV were 0.3 off and the worst 1.2."}, "notes": ["Charges from +1 to −1 were calculated, in a supercell of 48 atoms whose images lie 10.9 Å apart. There, at one mean-value k-point, away from Γ, VASP relaxed 13 defect structures with PBEsol, and then, with r²SCAN+rVV10, the best at each charge that the defect held. A relaxation stops, often at its first step in the second functional, once it is predicted to gain under 4 meV more in the first or 8 meV in the second, and that gain is counted. One that runs out of steps may have up to 50 meV left. The size correction (after Kumagai and Oba) uses a static permittivity of 9.1 to 9.6 by axis.", "Only the nearest neighbours are listed, so longer bonds may be left out.", "A shallow level's depth isn't the hybrid's own, since the model takes its mass and permittivity from the study in r²SCAN.", "The remaining notes are on the crystal's structure and ground state.", "The gap in r²SCAN+rVV10 is typically 20 to 30% too narrow, by our tests."], "values": {"host_band_gap_eV": 1.73, "stable_charges": [1, 0], "transition_levels": [{"charges": "+1/0", "above_valence_band_eV": 1.71, "below_conduction_band_eV": 0.02, "kind": "shallow donor"}]}, "structure": {"cell": {"a": 4.227, "c": 6.896}, "sites": [["Cd", "1a", 0, 0, 0], ["Cd", "1b", "1/3", "2/3", 0.4787], ["Se", "1a", 0, 0, 0.6162], ["S", "1b", "1/3", "2/3", 0.111]], "relaxed_in": "r²SCAN+rVV10", "starting_structure": "a calculated one from the Materials Project"}, "ground_state": {"method": "r²SCAN+rVV10", "program": "our DFT code", "energy_above_hull_meV_per_atom": 7, "magnetic_order": "none"}, "notes_on_the_results": {"notes": ["VASP then ran HSE06 on three of the defect's structures and on the perfect cell, with the atoms held. Those are the states that were stable in r²SCAN or might become so, and the hybrid hasn't tested any other charge. The valence-band top is the perfect cell's highest level, moved by r²SCAN's step from its k-point to the true top, and the gap of 1.7 eV is HSE06's by our DFT code.", "As the Fermi level rises through the gap, the defect's charge goes from +1 to 0. (+1/0) is shallow: no deeper state of its electron was found, and a hydrogen-like model with a calculated band mass of 0.14 free-electron masses binds it by roughly 0.022 eV. No negative state was found to be stable in the gap (though the crossing (+1/−1) lies only 0.09 eV inside the conduction band).", "Counting from the valence-band top, the study from r²SCAN+rVV10's energies, in the same gap, has (+1/−1) at 1.58 eV.", "At a charge of +1, it has 3 Cd at 2.37 Å, where Se had 4 Cd at 2.62 to 2.65 Å (of which 1 Cd is now 3.40 Å away), and lies 0.4 Å off the site."]}, "run_times": {"this_property": ["Our DFT code, r²SCAN single point, 2 runs (4 atoms): 7 s (144 k-points) and 11 s (450 k-points) on 4 vCPUs (AMD EPYC).", "Our DFT code, r²SCAN single point with band energies, 3 runs (4 atoms): from 7 s (144 k-points, bands at 3 k-points) to 11 s (240 k-points, bands at 4 k-points) on 4 vCPUs (AMD EPYC), summing to 28 s.", "Our DFT code, HSE06 single point (4 atoms, 196 k-points): 14 s on 16 vCPUs (AMD EPYC).", "Our DFT code, r²SCAN DFPT Γ-point phonons, permittivity and Born charges with their ground state (4 atoms, 243 k-points, further k-points of its own for the field's response): 39 s on 16 vCPUs (AMD EPYC).", "pydefect, finite-size charge corrections, 13 runs: 2 to 4 s each on 4 vCPUs, summing to 38 s.", "Its runs, timed or not, include those on the perfect crystal, and the semilocal search for the defect's structures."]}}